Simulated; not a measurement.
{"formula": "BaCaPCl", "space_group": "R3m", "property": "refractive index and optical absorption", "method": {"name": "r²SCAN+rVV10 by independent particles, moved to HSE06's gap, without excitons, local fields, phonons or spin–orbit coupling", "program": "dft", "known_error": "In our tests on 54 crystals with direct gaps over 1.2 eV, it missed the refractive index measured below the gap by 3% on average, while Abbe numbers were about a quarter too high, and absorption near the edge was often only half the measured."}, "notes": ["The onsets share the error of HSE06's gap. In our tests on 150 semiconductors to which it gave 1 to 4 eV, HSE06 missed the measured gap by 0.3 eV on average, and was up to about 1 eV too narrow in ionic ones.", "Coordinates of k are in the reciprocal axes of the conventional cell.", "The remaining notes are on the crystal's structure and ground state.", "The gap in r²SCAN+rVV10 is typically 20 to 30% too narrow, by our tests."], "structure": {"cell": {"a": 4.395, "c": 21.377}, "sites": [["Ba", "3a", 0, 0, 0], ["Ca", "3a", 0, 0, 0.48], ["P", "3a", 0, 0, 0.7502], ["Cl", "3a", 0, 0, 0.2335]], "relaxed_in": "r²SCAN+rVV10", "starting_structure": "a calculated one from the Alexandria database"}, "values": {"refractive_index_at_long_wavelengths": 2.3, "electronic_permittivity": 5.31, "refractive_index_at_589_nm": 2.67, "refractive_index_at_589_nm_by_polarisation": {"across c": 2.73, "along c": 2.55}, "birefringence_at_long_wavelengths": 0.034, "birefringence_at_589_nm": 0.18, "abbe_number": null, "onset_of_direct_absorption_at_1_per_μm_eV": 2.17, "onset_above_band_gap_eV": 0.17, "onset_of_direct_absorption_at_10_per_μm_eV": 2.51, "direct_absorption_at_589_nm_per_μm": 0, "efficiency_of_an_ideal_solar_cell_0.5_μm_thick_by_direct_absorption_percent": 17.2}, "ground_state": {"method": "r²SCAN+rVV10", "program": "dft", "energy_above_hull_meV_per_atom": 44, "magnetic_order": "none"}, "notes_on_the_results": {"notes": ["Every transition is moved up by 0.53 eV, which makes the least direct gap 2.16 eV, as in HSE06. The band gap in HSE06 is 2.00 eV, and without phonons nothing is absorbed between the two.", "The transition across r²SCAN+rVV10's least direct gap, at the zone-boundary point k = (0, 0.5, 1), is weak: its Kane energy 2|p|²/m is 0.53 eV, as a mean over polarisations (0.80 across c and 0.00 along c). No transition at that point up to 3.0 eV higher has a mean Kane energy of 1 eV.", "Some polarisation reaches 1 per μm at 2.16 eV, and at 2.37 eV all of them do, a spread of 0.21 eV. By axis, it is first reached at 2.16 eV across c and 2.37 eV along c.", "Up to 9 eV, the mean ε₂, smoothed by 0.1 eV, has peaks of 3.9 at 3.2 eV, 5.2 at 4.4 eV, 5.8 at 6.0 eV and 5.2 at 7.5 eV.", "The mean index rises by 0.2365 from 656 to 486 nm, for an Abbe number of 7.1, which doesn't count, since the crystal absorbs at or near those wavelengths.", "Sunlight (AM1.5G) offers 14.5 mA/cm² above the band gap of 2.00 eV, of which a film 500 nm thick on a mirror, with no reflection at its front, absorbs 11.1 by direct transitions. With only the radiative loss of a perfect absorber with that gap, a film's efficiency would be 17.2%."]}, "run_times": {"this_property": ["HSE06 single point with band energies (4 atoms, 108 k-points, bands at 2 k-points): 14 s on 16 vCPUs (Intel Xeon).", "r²SCAN+rVV10 single point with independent-particle optics (4 atoms, 196 k-points, 48 bands, k·p interpolation between the k-points): 32 s on 4 vCPUs (Intel Xeon).", "r²SCAN+rVV10 single point with independent-particle optics (4 atoms, 196 k-points, 1 k-point for the optics, 19 empty bands): 23 s on 4 vCPUs (Intel Xeon).", "Together these used 7.4 vCPU-minutes."]}}